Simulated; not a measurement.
{"formula": "In2O(PO4)", "space_group": "P-1", "property": "quasiparticle band gap", "method": {"name": "G₀W₀ from r²SCAN, without phonons or spin–orbit coupling, but for the values that name the coupling", "program": "dft", "known_error": "In our tests on 25 oxides such as SnO₂, CaO and LaAlO₃, G₀W₀ from r²SCAN missed 12 measured band gaps by 0.4 eV on average, either way, and lay 0.3 above 13 edges of absorption."}, "notes": ["For the gap with spin–orbit coupling, each band edge is moved as the coupling moves it in r²SCAN.", "Excitons absorb light below this gap: by some tens of meV in a covalent semiconductor, by up to several tenths of an eV in an oxide, and by 1 to 4 eV where molecular ions or separate groups, such as NO₂⁻ or VO₄³⁻, hold them.", "The DFT code gives the quasiparticle levels, and our own scripts extrapolate them in plane waves and k-points and interpolate them onto a denser mesh of k-points.", "Coordinates of k are in the reciprocal axes of the conventional cell."], "values": {"band_gap_eV": 4.06, "gap_type": "indirect", "valence_top_at": "zone-boundary point k = (0.5, 0.5, −0.5)", "conduction_bottom_at": "zone-boundary point k = (0, 0.5, 0)", "least_direct_gap_eV": 4.26, "least_direct_gap_at": "zone-boundary point k = (0, 0.5, 0)", "numerical_error_eV": 0.08, "quasiparticle_weight_at_valence_top": 0.8, "quasiparticle_weight_at_conduction_bottom": 0.82, "gap_between_the_same_states_in_r²SCAN_eV": 2.75, "gap_between_the_same_states_with_bare_exchange_eV": 9.2, "band_gap_with_spin_orbit_eV": 4.07, "least_direct_gap_with_spin_orbit_eV": 4.27}, "structure": {"cell": {"a": 5.259, "b": 6.368, "c": 6.832, "alpha": 107.64, "beta": 109.26, "gamma": 95.76}, "sites": [["In", "2i", 0.0693, 0.2878, 0.0127], ["In", "2i", 0.3332, 0.8689, 0.7297], ["P", "2i", 0.334, 0.3195, 0.6042], ["O", "2i", 0.1014, 0.3064, 0.3896], ["O", "2i", 0.2085, 0.1752, 0.7112], ["O", "2i", 0.2559, 0.9865, 0.0359], ["O", "2i", 0.4216, 0.7674, 0.4375], ["O", "2i", 0.4434, 0.5639, 0.7749]], "relaxed_in": "r²SCAN", "starting_structure": "a measured one from the Crystallography Open Database"}, "ground_state": {"method": "r²SCAN", "program": "dft", "energy_above_hull_meV_per_atom": 0, "band_gap_eV": 2.74, "magnetic_order": "none"}, "notes_on_the_results": {"notes": ["On 36 k-points, with the screening and the empty bands cut off at 100 eV, G₀W₀'s gap is an unconverged 4.12 eV. Extrapolating the mesh, from 16 and 36 points, changes that by −0.01 eV. Extrapolating the basis, by runs with harder PAW files and cutoffs of up to 260 eV on a coarser mesh, and by a remainder that is fitted to higher cutoffs in small cells, changes it by −0.05 eV. The numerical error is about ±0.08 eV, mostly from carrying the basis's effect from the coarser mesh to the edge states.", "Spin–orbit coupling changes r²SCAN's gap by under 0.02 eV."]}, "run_times": {"this_property": ["G₀W₀@r²SCAN quasiparticle energies with their ground state, 4 runs (16 atoms): from 10 s (4 k-points, 517 bands, 100 eV screening cutoff) to 22 s (4 k-points, 1,043 bands, 165 eV screening cutoff) on 4 vCPUs (AMD EPYC), summing to 74 s.", "G₀W₀@r²SCAN quasiparticle energies with their ground state, 2 runs (16 atoms): 21 s (36 k-points, 517 bands, 100 eV screening cutoff) and 25 s (4 k-points, 1,987 bands, 260 eV screening cutoff) on 16 vCPUs (AMD EPYC).", "r²SCAN single point with band energies, 2 runs (16 atoms, 48 k-points): 9 s (bands at 1 k-point) and 14 s (bands at 17 k-points) on 4 vCPUs (AMD EPYC).", "r²SCAN+SOC single point with band energies (16 atoms, 48 k-points, with a search for the band edges over many further k-points): 22 s on 16 vCPUs (AMD EPYC).", "Together these used 25 vCPU-minutes."]}}